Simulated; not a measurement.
{"formula": "C10H10F2N6O6", "space_group": "P2_1/c", "property": "band gap", "method": {"name": "HSE06, without phonons or spin–orbit coupling, but for the values that name the coupling", "program": "dft", "known_error": "In our tests on crystals of molecules or rare-gas atoms, HSE06's gap was 2 to 4.6 eV narrower than our G₀W₀'s and 3.8 narrower than one measured band gap, though 0.3 above one edge of absorption."}, "notes": ["HSE06's band edges were sought on its k-mesh, at points where the ground state's bands lie at or near their edges, and where its own levels pointed to a narrower gap. So a place that symmetry doesn't fix is usually taken from those bands, and is only rough.", "Coordinates of k are in the reciprocal axes of the conventional cell."], "values": {"band_gap_eV": 4.32, "gap_type": "indirect, but nearly direct", "valence_top_at": "near k = (0.38, 0, 0.33)", "conduction_bottom_at": "zone-boundary point k = (0.5, 0, 0)", "least_direct_gap_eV": 4.33, "least_direct_gap_at": "near k = (0.33, 0.08, 0.17)", "band_gap_with_spin_orbit_eV": 4.32}, "structure": {"cell": {"a": 5.187, "b": 15.145, "c": 7.717, "beta": 93.9}, "sites": [["C", "4e", 0.0472, 0.2432, 0.2486], ["C", "4e", 0.1796, 0.1071, 0.6842], ["C", "4e", 0.3884, 0.1431, 0.5992], ["C", "4e", 0.3902, 0.5184, 0.5537], ["C", "4e", 0.4205, 0.2311, 0.588], ["H", "4e", 0.0179, 0.0021, 0.237], ["H", "4e", 0.1283, 0.6411, 0.6714], ["H", "4e", 0.2602, 0.5212, 0.1471], ["H", "4e", 0.2746, 0.1455, 0.1455], ["H", "4e", 0.4237, 0.7387, 0.477], ["O", "4e", 0.1005, 0.694, 0.1807], ["O", "4e", 0.2631, 0.0373, 0.1345], ["O", "4e", 0.3567, 0.6001, 0.5542], ["N", "4e", 0.0214, 0.1658, 0.756], ["N", "4e", 0.1382, 0.022, 0.698], ["N", "4e", 0.2507, 0.2138, 0.1589], ["F", "4e", 0.4437, 0.5859, 0.964]], "relaxed_in": "r²SCAN+rVV10", "starting_structure": "a measured one from the Crystallography Open Database"}, "ground_state": {"method": "r²SCAN+rVV10", "program": "dft", "energy_above_hull_meV_per_atom": 161, "band_gap_eV": 3.42, "magnetic_order": "none"}, "notes_on_the_results": {"notes": ["Spin–orbit coupling doesn't change the gap in r²SCAN on this structure, and so is taken not to change HSE06's."]}, "run_times": {"this_property": ["HSE06 single point with band energies (68 atoms, 8 k-points, bands at 7 k-points): 45 s on 16 vCPUs (AMD EPYC).", "r²SCAN single point, 2 runs (68 atoms): 10 s (24 k-points) and 31 s (64 k-points) on 16 vCPUs.", "r²SCAN single point with band energies, 2 runs (68 atoms, 24 k-points): 20 s (bands at 36 k-points) and 24 s (bands at 56 k-points) on 16 vCPUs (AMD EPYC).", "r²SCAN+SOC single point with band energies (68 atoms, 24 k-points, with a search for the band edges over many further k-points): 26 s on 16 vCPUs (AMD EPYC).", "Together these used 42 vCPU-minutes.", "Of these, the runs added for a study of the band edges with spin–orbit coupling (methods run: r²SCAN, r²SCAN+SOC) used 30 vCPU-minutes.", "A calculation may also rest on runs that weren't added for it."]}}